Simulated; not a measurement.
{"material": "amorphous Ge₄₂Te₃₅Se₂₃", "family": "selector and phase-change alloys", "design": {"base": "Ge", "second": "Te", "second_percent": 35, "third": "Se", "third_percent": 23, "fourth": null, "fourth_percent": 0}, "nominal_atomic_percent": {"Ge": 42.0, "Se": 23.0, "Te": 35.0}, "method": "One cell of this glass, which learned potentials quenched from the melt and DFT then relaxed. One cell's values scatter about the glass's. The melts were cooled under a load, which was chosen to bring six trial glasses near their measured densities. So fast a quench leaves more disorder than a real glass has, and the composition may really crystallise or unmix. VASP then calculated the cells in r²SCAN+rVV10 at one k-point, without spin. A cell counts as relaxed if no force is over 0.15 eV/Å. A learned potential proposes how the ions follow a strain or a field, and directions in which it slides are pinned. That can leave one cell's modulus a fifth too high. The moduli are Voigt's averages, an upper bound. Neighbours are counted within 0.4 Å of the sum of their covalent radii but not across four-membered rings, and their means are over the atoms. The mean bond length averages each kind of bond's median. The formation energy is from the elements' crystals and molecules, whose runs had their own cutoff and k-meshes, with no correction. The electrons' responses are plain r²SCAN's. The spectrum is of independent electrons on a finer mesh, with the empty bands raised by HSE06's shift. Tauc's line is fitted where α is 100,000 to 400,000 per cm. The index is at 1550 nm, from that spectrum alone. The index leaves out the defects' absorption, below the Tauc gap or under 0.25 eV in r²SCAN. A nearly gapless cell's index can be a fifth from the others'.", "check_against_measurements": {"summary": "Against measurements on chalcogenide films and glasses, this method's mean error, and its root-mean-square error in a change, were: density 3% low and 4% (32 cases, and 1 with no value); Young's modulus 14% low and 20% (32 cases); index 7% high and 11% (18 cases); dielectric constant κ 4% high and 24% (8 cases, and 2 with no value); Tauc gap 22% low and 29% (27 cases). Over amorphous materials of all sorts, they were 1% high and 2% for 50 bond lengths, and 1% high and 13% for 53 coordination numbers. Between like materials the Tauc gap did no better than predicting no change. There were too few cases to judge dielectric constant κ. No formation energy or thermal conductivity was compared.", "properties": {"density": {"bar": "met", "least_change_taken_as_resolved": "10%"}, "Young's modulus": {"bar": "missed, with an error in a change of 20%, against a bar of 13% and 44% for predicting no change", "least_change_taken_as_resolved": "22%"}, "refractive index": {"bar": "missed, with an error in a change of 11%, against a bar of 3.5% and 22% for predicting no change", "least_change_taken_as_resolved": "13%"}, "mean bond length": {"bar": "missed, with an error in a change of 2.7% among films, against a bar of 2% and 22% for predicting no change", "least_change_taken_as_resolved": "4%"}, "mean coordination number": {"bar": "missed, with an error in a change of 13% (15% among films), against a bar of 10% and 69% for predicting no change", "least_change_taken_as_resolved": "17%"}}, "failed": {"Tauc gap, between like materials": "an error in a change of 29%, against a bar of 9% and 24% for predicting no change"}}, "atoms_in_the_cell": {"Ge": 42, "Se": 23, "Te": 35}, "density_g_per_cm3": 5.053, "youngs_modulus_gpa": 25.009, "mean_coordination": 2.82, "mean_bond_length_angstrom": 2.565, "formation_energy_ev_per_atom": -0.036, "static_dielectric_constant": 19.574, "refractive_index": 3.65, "tauc_gap_ev": 0.637, "bulk_modulus_gpa": 19.942, "shear_modulus_gpa": 9.686, "electronic_dielectric_constant": 11.34, "hse06_gap_between_levels_at_gamma_ev": 1.138, "failures": [], "structure_from_the_learned_potential": {"cubic_cell_side_angstrom": 14.401, "positions_angstrom": {"Ge": [[6.308, 8.612, 13.956], [6.93, 3.207, 2.115], [8.489, 11.12, 7.929], [2.943, 5.438, 10.01], [11.496, 5.923, 0.668], [5.692, 0.285, 0.632], [1.244, 7.387, 14.109], [4.399, 3.715, 6.33], [13.627, 0.284, 3.326], [8.914, 0.874, 13.004], [8.164, 5.658, 4.778], [2.301, 12.876, 1.058], [12.307, 11.035, 9.419], [10.212, 9.679, 0.133], [9.019, 0.19, 2.159], [12.632, 1.897, 4.922], [6.755, 12.141, 4.669], [9.754, 6.534, 13.31], [4.921, 9.014, 10.447], [6.622, 7.051, 7.855], [1.939, 13.634, 13.144], [10.924, 12.945, 5.016], [1.596, 3.727, 1.642], [0.009, 5.455, 7.41], [0.924, 5.012, 3.739], [3.47, 7.05, 2.102], [10.506, 7.126, 7.43], [10.628, 14.178, 10.239], [13.901, 13.725, 7.409], [4.481, 1.871, 10.885], [5.456, 9.043, 6.702], [12.47, 8.44, 8.253], [0.414, 4.236, 12.267], [0.762, 2.846, 8.118], [11.861, 3.078, 1.31], [11.961, 4.798, 9.938], [1.702, 0.063, 2.848], [13.429, 11.598, 13.837], [1.427, 10.654, 10.781], [1.804, 8.52, 7.504], [7.667, 1.361, 10.948], [2.988, 0.634, 6.249]], "Se": [[5.245, 10.509, 8.623], [2.575, 13.253, 4.722], [13.311, 3.001, 10.653], [8.66, 7.945, 8.739], [5.209, 1.35, 6.346], [2.528, 5.996, 7.627], [7.279, 9.736, 5.401], [3.113, 1.902, 2.219], [11.108, 11.896, 14.335], [13.613, 6.589, 9.598], [6.388, 10.014, 11.999], [3.686, 3.245, 9.065], [11.158, 0.634, 12.401], [13.155, 12.549, 4.225], [6.648, 0.858, 2.933], [8.92, 3.852, 3.487], [10.01, 8.739, 12.381], [14.001, 13.707, 12.954], [2.617, 8.579, 10.921], [3.046, 12.135, 11.673], [12.909, 13.62, 9.715], [12.938, 1.811, 7.296], [12.023, 0.531, 1.633]], "Te": [[11.135, 4.586, 7.472], [9.698, 5.01, 11.189], [10.09, 7.384, 4.9], [1.82, 0.225, 8.588], [6.342, 3.399, 11.837], [7.179, 6.156, 13.939], [13.94, 7.912, 6.062], [3.851, 9.028, 0.317], [0.595, 11.101, 8.35], [4.771, 4.378, 3.667], [14.257, 2.606, 0.009], [7.927, 13.236, 14.206], [1.73, 2.767, 5.519], [7.597, 13.38, 6.867], [7.21, 4.641, 7.054], [13.635, 9.823, 11.936], [5.769, 14.087, 10.383], [10.129, 1.056, 5.089], [3.027, 5.24, 0.01], [13.245, 6.275, 13.091], [2.52, 1.701, 12.575], [0.726, 7.394, 2.387], [9.315, 11.98, 10.496], [5.601, 6.484, 10.214], [7.838, 9.812, 1.289], [12.666, 4.268, 3.81], [9.09, 2.867, 0.227], [11.855, 8.407, 1.648], [9.202, 11.991, 3.332], [3.284, 9.106, 5.33], [9.362, 1.697, 9.015], [11.049, 11.082, 6.849], [6.046, 6.811, 3.81], [0.675, 10.881, 1.333], [4.752, 12.283, 1.402]]}}, "structure_relaxed_by_dft": {"cubic_cell_side_angstrom": 14.529, "positions_angstrom": {"Ge": [[6.302, 8.843, 13.943], [7.444, 2.884, 2.536], [8.53, 11.316, 8.128], [3.045, 5.34, 10.035], [11.3, 6.111, 0.945], [5.765, 0.383, 0.665], [1.101, 7.376, 14.103], [4.491, 3.727, 6.152], [13.808, 0.284, 3.477], [8.882, 1.026, 13.231], [8.434, 5.656, 4.89], [2.277, 13.133, 0.935], [12.273, 11.263, 9.649], [10.268, 9.901, 0.108], [9.236, 0.049, 2.35], [12.702, 1.883, 5.026], [6.902, 12.164, 4.702], [9.776, 6.748, 13.478], [4.83, 9.04, 10.448], [6.712, 7.081, 7.886], [1.828, 13.766, 13.125], [11.172, 12.881, 5.136], [1.675, 3.776, 1.589], [0.019, 5.502, 7.618], [0.972, 5.117, 3.674], [3.576, 6.999, 1.954], [10.668, 7.22, 7.579], [10.608, 0.047, 10.409], [14.002, 13.933, 7.473], [4.398, 1.81, 10.802], [5.544, 9.003, 6.64], [12.667, 8.547, 8.463], [0.264, 4.197, 12.46], [0.908, 2.864, 8.174], [12.054, 2.985, 1.28], [12.047, 4.851, 10.11], [1.724, 0.127, 2.788], [13.53, 11.657, 13.997], [1.337, 10.691, 10.947], [1.981, 8.594, 7.498], [7.577, 1.461, 11.187], [3.012, 0.67, 6.153]], "Se": [[4.973, 10.437, 8.525], [2.669, 13.407, 4.639], [13.345, 3.003, 10.767], [8.728, 7.996, 8.803], [5.254, 1.359, 6.247], [2.561, 6.073, 7.705], [7.47, 9.831, 5.552], [3.201, 1.962, 2.216], [11.217, 12.084, 14.385], [13.769, 6.612, 9.841], [6.289, 10.176, 11.928], [4.016, 3.313, 8.921], [11.147, 0.87, 12.637], [13.36, 12.57, 4.228], [6.73, 0.658, 3.077], [9.32, 3.733, 3.775], [10.077, 8.926, 12.499], [14.009, 13.715, 12.949], [2.545, 8.6, 11.005], [3.001, 12.119, 11.858], [12.813, 13.818, 9.741], [13.181, 1.916, 7.409], [12.152, 0.503, 1.771]], "Te": [[11.32, 4.687, 7.595], [9.785, 5.08, 11.444], [10.33, 7.396, 4.992], [1.965, 0.18, 8.511], [6.006, 3.275, 12.214], [7.113, 6.394, 13.866], [14.098, 7.891, 6.22], [3.892, 9.138, 0.339], [0.354, 11.212, 8.582], [5.296, 4.306, 3.246], [14.471, 2.467, 0.092], [8.047, 13.472, 14.48], [1.759, 2.855, 5.528], [7.812, 13.562, 6.853], [7.329, 4.667, 7.07], [13.72, 9.804, 12.165], [5.831, 14.19, 10.495], [10.257, 0.77, 5.534], [2.967, 5.264, 14.338], [13.201, 6.166, 13.477], [2.257, 1.696, 12.306], [0.892, 7.516, 2.325], [9.223, 12.419, 10.643], [5.624, 6.533, 10.247], [7.859, 10.016, 1.19], [12.875, 4.222, 3.715], [8.723, 3.201, 0.194], [11.898, 8.65, 1.653], [9.383, 12.017, 3.385], [3.431, 8.915, 5.176], [9.271, 1.984, 9.259], [11.117, 11.078, 7.051], [6.508, 6.756, 3.569], [0.729, 11.056, 1.326], [4.737, 12.481, 1.194]]}}, "run_times": ["melt and quench on a learned NEP in LAMMPS, and an anneal on PET-MAD-S 1.6, 6 runs (100 atoms): 845 to 1,265 s each on 4 vCPUs (AMD EPYC).", "r²SCAN+rVV10 relaxation in VASP, 6 runs (100 atoms): 680 to 1,630 s each on 16 vCPUs (AMD EPYC, Intel Xeon).", "r²SCAN response to a field in VASP, 3 runs (100 atoms): 1,323 to 7,307 s each on 16 vCPUs (AMD EPYC, Intel Xeon).", "r²SCAN+rVV10 force constants in VASP, 2 runs (100 atoms): 595 to 1,056 s each on 16 vCPUs (AMD EPYC, Intel Xeon).", "r²SCAN+rVV10 elastic constants in VASP, 6 runs (100 atoms): 834 to 1,247 s each on 16 vCPUs (AMD EPYC).", "HSE06 levels in VASP, 4 runs (100 atoms): 160 to 351 s each on 16 vCPUs (AMD EPYC, Intel Xeon).", "r²SCAN optical spectrum in VASP, 4 runs (100 atoms): 342 to 907 s each on 16 vCPUs (AMD EPYC, Intel Xeon).", "r²SCAN response to a field in VASP, with no result: 158 s on 16 vCPUs (AMD EPYC)."]}